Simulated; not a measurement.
{"formula": "NpCl3", "space_group": "P6_3/m", "property": "a calculation that gave no result", "of": {"calculation": "the phonons' Boltzmann equation", "settings": {"functional": "r2SCAN", "temperature": 300, "grain": 100}}, "method": {"name": "the phonons' Boltzmann equation, for the crystal as relaxed in r²SCAN+rVV10", "program": "dft"}, "notes": ["The remaining notes are on the crystal's structure and ground state.", "A partly filled 5f shell has several states in r²SCAN, and a calculation can end in one that is up to 0.1 eV per atom above the lowest, with another gap and another ranking of the magnetic orders.", "The ground state's moments on neptunium are the spins alone, without the orbital moments that spin–orbit coupling brings. The real moments on neptunium, and their order, may be quite different, or they may vanish.", "r²SCAN puts the filled 5f levels of neptunium too high and the empty ones too low, so the real gap may be much wider than r²SCAN's, as it was by 1.5 to 2 eV in our tests of three dioxides.", "With spin–orbit coupling a gap in r²SCAN+rVV10 is usually too narrow, so it needn't be nearer the real one than the gap without.", "r²SCAN+rVV10 can choose the wrong magnetic order, or give one to a crystal that really has none."], "caution": "The crystal's structure or ground state is in some doubt; see the notes after the results.", "structure": {"cell": {"a": 7.391, "c": 4.268}, "sites": [["Np", "2c", "1/3", "2/3", 0.25], ["Cl", "6h", 0.386, 0.0849, 0.25]], "relaxed_in": "r²SCAN+rVV10", "starting_structure": "a measured one from the Crystallography Open Database"}, "ground_state": {"method": "r²SCAN+rVV10", "program": "dft", "energy_above_hull_meV_per_atom": 0, "magnetic_order": "antiferromagnetic"}, "notes_on_the_results": {"notes": ["The conductivity isn't settled, since in 2 of the first 2 pairs of displaced supercells the electrons settled with other magnetic moments than the crystal's at rest.", "The remaining notes are on the crystal's structure and ground state.", "In its magnetic order, a distortion shifts atoms by up to 0.03 Å, which is averaged out in the structure that is given."]}, "run_times": {"this_calculation": ["Drawing of randomly displaced supercells: 1 s on 4 vCPUs (AMD EPYC).", "r²SCAN+rVV10 single point, with its SCF unconverged, 3 runs (spin-polarised): from 11 min (48 atoms, 6 k-points) to 25 min (80 atoms, 4 k-points) on 16 vCPUs (AMD EPYC), summing to 55 min.", "r²SCAN+rVV10 single point, 2 runs (80 atoms, 4 k-points, spin-polarised): 2.7 to 4.3 h each on 32 vCPUs.", "r²SCAN+rVV10 single point, 2 runs (48 atoms, 6 k-points, spin-polarised): 22 to 28 min each on 16 vCPUs (AMD EPYC).", "Together these used 252 vCPU-hours."]}}